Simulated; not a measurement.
{"material": "amorphous SiO₂/largely crystalline HfO₂ with an oxide layer of 50% Al and 50% Tm", "family": "dipole layers between amorphous silica and largely crystalline hafnia", "design": {"dopant": "Tm", "codopant": "Al", "share": 50}, "added_cations_1e14_per_cm2": {"Al": 3.63, "Tm": 3.63}, "method": "Learned potentials made this structure. NEP89 quenched the two films, and PET-MAD relaxed them, and then, with every mass set to 25 u, melted the middle of the stack at 5000 K, held it at 3200 K for 4.5 ps, cooled it to 1400 K in 9 ps and then to 100 K, and relaxed it. r²SCAN in our DFT code at 500 eV (PAW, Γ point, dipole correction) then relaxed it for up to 12 steps, towards 0.12 eV/Å. Atoms tagged 0 stayed where the potentials put them, and those tagged 2 moved as one body. The undoped stacks' and crystalline oxides' values were calculated beforehand in our DFT code, with the same PAW files. A threshold shift is the vacuum step of a blank, which is the same stack with a layer of HfO₂, less this stack's. The learned potential is poor for open 4f shells, so it melted Lu in place of Tm, and only the DFT relaxation tells the two apart. There Tm is trivalent, with its 4f electrons held in the core, so their levels are left out of the gap.", "check_against_measurements": "This method missed its check: for six elements, differences between mean shifts were 0.32 V off, where 0.25 was allowed and predicting no change gives 0.44. That supports a large change's direction, and not its size. The other quantities are unchecked. Measured with Al alone, in other stacks: +40 mV for each 10¹⁴/cm² (Suarez-Segovia et al., IEEE Electron Device Letters), and +0.12 V for 0.56 nm of its oxide (Zheng et al., IEEE Transactions on Electron Devices, 2022). No measured shift was compared for Tm.", "limits": "There is no silicon channel, gate metal or fixed charge, and the layer was put at the interface by hand. The potentials have no explicit long-range electrostatics. PET-MAD's energies favour large dipoles more than r²SCAN's do, so it probably exaggerates differences between layers. The slab's free faces can set its gap. The melt's height is fixed by an assumed volume for each oxide, which the added thickness mostly repeats.", "note": "This is one small glass. Its step scatters from glass to glass by 0.6 to 1.2 V, depending on the layer, so only the mean of many is a prediction. A state's shares are as our DFT code divides it among the atoms, and another division would give other shares.", "caution": "Some of these results are doubtful; see the notes after them.", "zero_of_the_shifts": "The blank only adds HfO₂ to HfO₂, which should shift nothing, yet its vacuum step lies 0.26 ± 0.05 V from that of the stack with no layer, for an unknown cause. So the zero of these shifts is unsure by about that much, and those from the blank were mostly more negative than the measured ones. This layer's mean shift is negative from the blank and positive from the stack with no layer, so the calculation doesn't show which way it moves a threshold.", "threshold_shift_of_all_cells_V": {"mean": -0.088, "standard_error": 0.086, "cells": 127, "mean_from_the_stack_with_no_layer": 0.173}, "r2SCAN": {"vacuum_step_hafnia_less_silica_eV": -3.803, "slab_gap_eV": 2.421, "highest_filled_state_shares": {"O": 0.95, "Si": 0.03, "Hf": 0.0, "Al": 0.0, "Tm": 0.02}, "lowest_empty_state_shares": {"O": 0.41, "Si": 0.0, "Hf": 0.58, "Al": 0.0, "Tm": 0.0}, "threshold_shift_V": 3.055, "largest_force_left_eV_per_angstrom": 0.118, "dopants": {"Al": {"effective_coordination_number": 4.66, "oxygen_bond_angstrom": 1.845, "share_of_its_oxygens_on_Si": 0.11, "share_of_its_oxygens_on_Hf": 0.89}, "Tm": {"effective_coordination_number": 4.81, "oxygen_bond_angstrom": 2.192, "share_of_its_oxygens_on_Si": 0.78, "share_of_its_oxygens_on_Hf": 0.33}}, "Si_O_Si_bridges": 42, "oxygens_on_one_Si": 13, "O_O_bonds": 0}, "structure_from_the_learned_potentials": {"cell_angstrom": [10.5, 10.5, 29.0], "elements": "O Si Si O Si Si O O O O O O O O Si Si O Si O O Si O Si O O O O O O O O O Si Si Si Si O Si O O O O O O O O O Si Si Si O O Si O Si Si Si O O Si O Si O O O O O O O O Si O O O O Hf O Hf Hf O O Hf O O Hf O O O O O O O O O Hf O O O O Hf Hf O Hf Hf Hf O O Hf O Hf O O Hf Hf Hf O Hf O Hf Hf O Hf O O O O O O O O O O O O Hf O O Hf O O Hf Hf O O O O O O O O Al Al Al O O O Al O O Tm Tm Tm O Tm", "tags": "00111101010010011110101010000111100000111001111110000100010111100000100121211221211121122222111212121221122221222221121211111112212111122221121211111111111111111111", "positions_angstrom": [[3.792, 8.636, 7.776], [7.759, 6.128, 6.043], [9.869, 1.017, 9.475], [5.583, 7.279, 14.732], [10.458, 8.761, 9.017], [1.754, 10.225, 10.951], [2.529, 9.743, 5.847], [4.005, 5.208, 9.933], [0.84, 8.974, 7.65], [9.686, 7.374, 9.047], [9.82, 1.981, 8.178], [0.315, 0.647, 6.158], [2.77, 9.003, 11.908], [5.934, 2.507, 5.752], [5.158, 8.145, 8.517], [7.915, 0.065, 11.224], [10.497, 0.362, 14.557], [3.145, 1.387, 9.133], [7.418, 0.426, 12.798], [5.305, 6.587, 8.135], [3.204, 4.073, 10.761], [7.894, 6.068, 7.654], [5.688, 2.909, 11.863], [7.062, 10.428, 5.707], [8.782, 1.42, 10.671], [6.581, 5.103, 5.595], [7.075, 1.338, 7.905], [5.059, 8.904, 5.469], [7.426, 7.683, 5.634], [4.877, 8.399, 10.078], [4.357, 6.938, 12.182], [6.643, 0.104, 10.178], [0.672, 1.448, 13.489], [0.003, 4.905, 6.182], [1.467, 10.311, 6.932], [2.9, 5.617, 5.976], [6.392, 8.9, 7.775], [5.436, 4.038, 6.06], [4.288, 3.724, 11.928], [6.998, 3.622, 12.412], [5.169, 1.607, 12.743], [0.161, 3.307, 6.028], [8.515, 2.015, 5.856], [6.004, 2.55, 10.281], [1.915, 2.228, 14.27], [0.974, 8.951, 10.271], [2.893, 2.876, 9.696], [5.84, 0.24, 13.214], [6.092, 1.327, 9.207], [7.073, 1.446, 6.286], [10.377, 5.223, 7.781], [4.625, 1.343, 8.484], [3.629, 8.592, 6.14], [8.842, 4.97, 9.912], [6.535, 8.962, 6.136], [9.963, 1.967, 6.558], [4.356, 5.309, 8.4], [0.611, 5.788, 15.015], [9.2, 5.596, 5.461], [9.968, 6.482, 14.004], [3.155, 0.323, 10.355], [4.3, 8.424, 11.591], [9.416, 10.027, 9.006], [1.372, 5.433, 5.508], [4.016, 4.548, 5.389], [2.956, 5.472, 7.601], [5.168, 4.098, 7.675], [2.117, 0.875, 8.005], [8.502, 6.944, 14.405], [3.246, 7.139, 5.568], [9.157, 5.873, 8.634], [0.774, 0.965, 10.239], [4.272, 7.495, 23.611], [9.055, 6.826, 18.367], [0.775, 10.309, 23.566], [5.86, 5.094, 19.511], [0.828, 3.905, 19.882], [0.774, 3.689, 22.076], [4.275, 8.941, 22.089], [8.475, 1.591, 16.744], [6.026, 5.104, 21.595], [0.012, 8.099, 18.238], [8.184, 9.565, 19.451], [0.093, 7.99, 13.633], [4.273, 3.688, 22.078], [3.062, 10.198, 15.454], [1.119, 7.864, 16.704], [6.026, 10.354, 21.605], [0.773, 5.054, 23.551], [7.772, 10.308, 23.566], [7.776, 5.056, 23.551], [2.524, 5.103, 21.595], [7.766, 4.179, 19.893], [3.234, 1.244, 18.341], [0.263, 2.46, 18.535], [7.771, 2.251, 23.607], [6.53, 6.795, 18.908], [7.771, 7.495, 23.61], [6.02, 3.9, 17.914], [6.023, 6.351, 23.181], [2.312, 6.332, 16.048], [4.272, 2.249, 23.609], [0.774, 8.942, 22.092], [7.724, 2.852, 18.126], [2.73, 1.542, 16.032], [2.524, 2.574, 21.794], [9.524, 7.828, 21.8], [7.774, 8.942, 22.09], [9.522, 10.354, 21.61], [4.969, 7.934, 18.65], [6.023, 7.828, 21.798], [2.523, 10.355, 21.607], [9.523, 6.349, 23.181], [9.522, 1.107, 23.19], [2.523, 6.35, 23.181], [0.882, 6.468, 19.378], [9.612, 5.336, 19.447], [0.774, 2.251, 23.606], [7.517, 10.275, 17.663], [6.023, 1.103, 23.188], [10.012, 5.342, 12.848], [4.744, 8.795, 15.562], [1.346, 0.326, 12.505], [4.175, 3.663, 19.704], [4.237, 2.593, 16.466], [4.121, 6.309, 19.616], [3.84, 7.536, 17.097], [9.523, 2.576, 21.796], [4.278, 10.307, 23.563], [8.695, 9.244, 11.637], [4.275, 5.054, 23.552], [0.82, 1.124, 19.9], [0.78, 9.143, 19.896], [10.089, 10.159, 17.884], [2.437, 10.444, 19.598], [9.524, 5.103, 21.594], [6.022, 2.575, 21.795], [7.772, 3.69, 22.077], [2.524, 7.829, 21.799], [4.032, 9.196, 19.898], [2.492, 5.19, 19.406], [2.524, 1.105, 23.189], [8.522, 9.694, 15.958], [0.774, 7.495, 23.61], [9.006, 1.703, 19.273], [5.253, 9.43, 12.457], [5.871, 9.21, 17.315], [9.512, 3.98, 17.949], [1.884, 4.543, 11.491], [5.806, 10.344, 14.769], [4.734, 2.465, 18.15], [4.29, 6.502, 13.832], [9.701, 0.067, 19.763], [3.213, 5.247, 14.493], [0.805, 1.686, 16.784], [6.27, 1.383, 18.304], [9.825, 0.489, 16.24], [10.347, 2.654, 12.887], [2.341, 4.912, 17.479], [1.778, 9.158, 13.893], [8.907, 3.906, 11.675], [8.597, 8.958, 13.841], [3.12, 7.738, 14.593], [1.438, 4.327, 13.459]]}, "structure_after_r2SCAN": {"cell_angstrom": [10.5, 10.5, 29.0], "elements": "O Si Si O Si Si O O O O O O O O Si Si O Si O O Si O Si O O O O O O O O O Si Si Si Si O Si O O O O O O O O O Si Si Si O O Si O Si Si Si O O Si O Si O O O O O O O O Si O O O O Hf O Hf Hf O O Hf O O Hf O O O O O O O O O Hf O O O O Hf Hf O Hf Hf Hf O O Hf O Hf O O Hf Hf Hf O Hf O Hf Hf O Hf O O O O O O O O O O O O Hf O O Hf O O Hf Hf O O O O O O O O Al Al Al O O O Al O O Tm Tm Tm O Tm", "tags": "00111101010010011110101010000111100000111001111110000100010111100000100121211221211121122222111212121221122221222221121211111112212111122221121211111111111111111111", "positions_angstrom": [[3.792, 8.636, 7.776], [7.759, 6.128, 6.043], [9.847, 1.0, 9.453], [5.502, 7.242, 14.677], [10.45, 8.747, 9.0], [1.738, 10.223, 10.904], [2.529, 9.743, 5.847], [4.024, 5.197, 9.938], [0.84, 8.974, 7.65], [9.68, 7.364, 9.068], [9.82, 1.981, 8.178], [0.315, 0.647, 6.158], [2.754, 8.987, 11.878], [5.934, 2.507, 5.752], [5.158, 8.145, 8.517], [7.863, 0.042, 11.184], [10.405, 0.304, 14.467], [3.142, 1.395, 9.113], [7.359, 0.408, 12.761], [5.305, 6.587, 8.135], [3.152, 4.077, 10.7], [7.894, 6.068, 7.654], [5.587, 2.88, 11.866], [7.062, 10.428, 5.707], [8.741, 1.394, 10.651], [6.581, 5.103, 5.595], [7.075, 1.338, 7.905], [5.059, 8.904, 5.469], [7.426, 7.683, 5.634], [4.892, 8.416, 10.083], [4.325, 6.896, 12.127], [6.591, 0.086, 10.16], [0.583, 1.393, 13.408], [0.003, 4.905, 6.182], [1.467, 10.311, 6.932], [2.9, 5.617, 5.976], [6.392, 8.9, 7.775], [5.436, 4.038, 6.06], [4.165, 3.66, 11.912], [6.866, 3.603, 12.477], [5.078, 1.554, 12.722], [0.161, 3.307, 6.028], [8.515, 2.015, 5.856], [6.005, 2.539, 10.304], [1.814, 2.198, 14.184], [0.956, 8.94, 10.262], [2.855, 2.889, 9.633], [5.794, 0.218, 13.204], [6.084, 1.334, 9.194], [7.073, 1.446, 6.286], [10.377, 5.223, 7.781], [4.625, 1.343, 8.484], [3.629, 8.592, 6.14], [8.794, 4.958, 9.895], [6.535, 8.962, 6.136], [9.963, 1.967, 6.558], [4.356, 5.309, 8.4], [0.513, 5.718, 14.948], [9.2, 5.596, 5.461], [9.836, 6.378, 13.949], [3.141, 0.352, 10.358], [4.272, 8.393, 11.57], [9.394, 10.008, 9.0], [1.372, 5.433, 5.508], [4.016, 4.548, 5.389], [2.956, 5.472, 7.601], [5.168, 4.098, 7.675], [2.117, 0.875, 8.005], [8.383, 6.815, 14.417], [3.246, 7.139, 5.568], [9.157, 5.873, 8.634], [0.743, 0.954, 10.227], [4.121, 7.507, 23.441], [8.908, 6.816, 18.195], [0.624, 10.321, 23.396], [5.718, 5.076, 19.332], [0.679, 3.899, 19.732], [0.623, 3.702, 21.906], [4.124, 8.953, 21.919], [8.34, 1.555, 16.563], [5.876, 5.116, 21.424], [-0.127, 8.086, 18.058], [8.031, 9.564, 19.33], [-0.071, 7.885, 13.552], [4.123, 3.701, 21.908], [2.955, 10.149, 15.334], [1.013, 7.872, 16.555], [5.875, 10.366, 21.434], [0.622, 5.067, 23.381], [7.621, 10.321, 23.395], [7.625, 5.068, 23.381], [2.374, 5.115, 21.425], [7.622, 4.166, 19.722], [3.11, 1.25, 18.234], [0.121, 2.453, 18.377], [7.621, 2.263, 23.437], [6.391, 6.78, 18.777], [7.621, 7.508, 23.439], [5.868, 3.891, 17.74], [5.872, 6.363, 23.011], [2.216, 6.281, 15.91], [4.121, 2.261, 23.439], [0.623, 8.955, 21.921], [7.587, 2.845, 17.897], [2.627, 1.489, 15.896], [2.374, 2.586, 21.624], [9.373, 7.84, 21.629], [7.623, 8.954, 21.92], [9.372, 10.367, 21.439], [4.825, 7.917, 18.523], [5.872, 7.84, 21.628], [2.372, 10.368, 21.436], [9.372, 6.362, 23.011], [9.371, 1.12, 23.02], [2.373, 6.363, 23.011], [0.739, 6.458, 19.187], [9.457, 5.323, 19.254], [0.623, 2.263, 23.435], [7.374, 10.254, 17.517], [5.872, 1.116, 23.018], [9.887, 5.24, 12.803], [4.64, 8.774, 15.44], [1.299, 0.281, 12.462], [4.041, 3.649, 19.58], [4.128, 2.541, 16.317], [3.976, 6.29, 19.477], [3.71, 7.508, 16.984], [9.372, 2.588, 21.625], [4.127, 10.319, 23.393], [8.602, 9.198, 11.605], [4.124, 5.067, 23.381], [0.667, 1.115, 19.759], [0.63, 9.118, 19.747], [9.967, 10.157, 17.772], [2.275, 10.429, 19.428], [9.374, 5.115, 21.423], [5.871, 2.588, 21.624], [7.622, 3.702, 21.906], [2.374, 7.841, 21.629], [3.869, 9.191, 19.755], [2.346, 5.182, 19.246], [2.373, 1.118, 23.018], [8.438, 9.603, 15.882], [0.623, 7.507, 23.44], [8.854, 1.704, 19.09], [5.218, 9.354, 12.527], [5.726, 9.194, 17.219], [9.385, 3.969, 17.767], [1.805, 4.565, 11.38], [5.777, 10.348, 14.774], [4.607, 2.451, 18.0], [4.232, 6.434, 13.76], [9.551, 0.073, 19.596], [3.135, 5.195, 14.42], [0.696, 1.638, 16.666], [6.144, 1.387, 18.167], [9.699, 0.448, 16.108], [10.259, 2.596, 12.81], [2.231, 4.852, 17.345], [1.629, 9.066, 13.794], [8.755, 3.8, 11.589], [8.4, 8.818, 13.755], [3.036, 7.677, 14.485], [1.338, 4.274, 13.324]]}, "notes_on_the_results": {"known_limit": "Where our DFT code holds a lanthanide's 4f shell in the core, it uses pslibrary's PAW files with an added f projector. That projector was set by agreement with VASP, so a repeat in VASP isn't wholly independent. "}, "run_times": ["melt and quench of 2 cells with the learned potential PET-MAD, 64 runs (164 atoms): 3,037 to 5,929 s each on 4 vCPUs (AMD EPYC, Intel Xeon).", "r²SCAN relaxation in our DFT code, 127 runs (164 atoms): 94 to 840 s each on 16 vCPUs (AMD EPYC, Intel Xeon).", "HSE06 single point in our DFT code, 4 runs (164 atoms): 530 to 1,198 s each on 16 vCPUs (AMD EPYC, Intel Xeon)."]}